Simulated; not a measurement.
{"series": "dissociative adsorption, as the reaction changes (crystal: GaN; face: (11-20); cover of the other sites: none; at two bonded surface atoms (bare Ga and bare N))", "what_changes": "the reaction", "about": "These values are gathered from the members' own records, and the series may have further members that aren't given here. A pair of members is compared in the methods that have both. The methods disagree on it if two put it in opposite orders, each by more than any stated margin, and it's otherwise too close to tell if one is within that margin. Signs are counted likewise. A percentage is null where the mean size is within the margin. Agreement between methods doesn't show that they're right.", "quantities": [{"quantity": "the barrier from the lowest earlier minimum on the surface to the saddle, in eV", "methods_and_checks": ["Plane-wave PAW DFT on slabs in VASP 6.6.1, with no zero-point terms. A learned potential proposed the structures, r²SCAN+rVV10 converged them, and any other method is a single point on those. This sort of step missed our check against measurements. Against 3 measured activation energies of hydrides' and HCl's sticking on Si(001) and Ge(001), with zero-point terms added and the lowest of our mechanisms for each, r²SCAN+rVV10 was off by 0.33 eV on average (98% of their mean size), and too low in each. On the same structures the error was 0.26 eV (77%) in HSE06-D3(BJ), 0.21 eV (62%) in rev-vdW-DF2, 0.19 eV (57%) in RPBE. An apparent activation energy of sticking is only a rough measure of the saddle's energy from the gas. These checks, and any counts of repeated searches, are from calculations in our DFT code, another code. On our DFT code's structures for 81 cases, VASP's barriers and energies differed from that code's by a mean 0.016 eV in r²SCAN+rVV10 (1.4% of their mean size), by 0.009 eV or less in HSE06-D3(BJ) and RPBE (under 1%), and by 0.031 eV in rev-vdW-DF2 (3%). In the 38 quickest of 64 cases that were repeated whole, r²SCAN+rVV10's values differed by a median 0.013 eV (1%). But three of those searches ended with another path or site, and had values up to fourfold, or 1.5 eV, apart. RPBE has no dispersion term, so can put a state that dispersion binds, as it does a large adsorbed molecule, far too high. The methods' agreement is therefore also counted without it."], "members": [{"member": "AlCl₃(g) → AlCl₂* + Cl*", "r²SCAN+rVV10": 1.64, "HSE06-D3(BJ)": 1.62, "rev-vdW-DF2": 1.54, "RPBE": 1.57}, {"member": "AsH₃(g) → AsH₂* + H*", "note": "Its own record lists a doubt.", "r²SCAN+rVV10": 1.11, "HSE06-D3(BJ)": 1.16, "rev-vdW-DF2": 1.07, "RPBE": 1.02}, {"member": "B(C₂H₅)₃(g) → B(C₂H₅)₂* + C₂H₅*", "r²SCAN+rVV10": 0.45, "HSE06-D3(BJ)": 0.44, "rev-vdW-DF2": 0.49, "RPBE": 0.44}, {"member": "CBr₄(g) → CBr₃* + Br*", "note": "Its value was withheld."}, {"member": "C₃H₈(g) → CH(CH₃)₂* + H*", "note": "Its own record lists a doubt.", "r²SCAN+rVV10": 1.63, "HSE06-D3(BJ)": 1.67, "rev-vdW-DF2": 1.62, "RPBE": 1.7}, {"member": "GeH₄(g) → GeH₃* + H*", "r²SCAN+rVV10": 0.7, "HSE06-D3(BJ)": 0.75, "rev-vdW-DF2": 0.69, "RPBE": 0.74}, {"member": "NH₂N(CH₃)₂(g) → NH₂* + N(CH₃)₂*", "note": "No path was found."}, {"member": "N₂H₄(g) → NH₂* + NH₂*", "note": "Its value was withheld."}, {"member": "N₂H₄(g) → N₂H₃* + H*", "r²SCAN+rVV10": 1.68, "HSE06-D3(BJ)": 1.64, "rev-vdW-DF2": 1.62, "RPBE": 1.34}, {"member": "PH₃(g) → PH₂* + H*", "r²SCAN+rVV10": 1.15, "HSE06-D3(BJ)": 1.16, "rev-vdW-DF2": 1.12, "RPBE": 1.07}, {"member": "SiH₂Cl₂(g) → SiH₂Cl* + Cl*", "note": "A path with no barrier was found."}, {"member": "Si₂H₆(g) → SiH₃* + SiH₃*", "note": "No path was found."}, {"member": "Zn(C₂H₅)₂(g) → ZnC₂H₅* + C₂H₅*", "note": "A path with no barrier was found."}], "agreement": {"margin": 0.03, "all methods but RPBE": {"on_each_member's_sign": {"agree": 7, "disagree": 0}, "on_each_pair's_order": {"agree": 17, "disagree": 0, "too_close_to_tell": 4}}, "all methods": {"on_each_member's_sign": {"agree": 7, "disagree": 0}, "on_each_pair's_order": {"agree": 17, "disagree": 2, "too_close_to_tell": 2}}, "HSE06-D3(BJ) against r²SCAN+rVV10": {"on_each_member's_sign": {"agree": 7, "disagree": 0}, "on_each_pair's_order": {"agree": 17, "disagree": 0, "too_close_to_tell": 4}, "mean_difference": 0.0114, "mean_absolute_difference_as_percent_of_the_mean_size": 2.6, "mean_absolute_difference_in_changes_between_members_as_percent_of_their_mean_size": 7.6}, "rev-vdW-DF2 against r²SCAN+rVV10": {"on_each_member's_sign": {"agree": 7, "disagree": 0}, "on_each_pair's_order": {"agree": 19, "disagree": 0, "too_close_to_tell": 2}, "mean_difference": -0.03, "mean_absolute_difference_as_percent_of_the_mean_size": 3.5, "mean_absolute_difference_in_changes_between_members_as_percent_of_their_mean_size": 9.0}, "RPBE against r²SCAN+rVV10": {"on_each_member's_sign": {"agree": 7, "disagree": 0}, "on_each_pair's_order": {"agree": 18, "disagree": 2, "too_close_to_tell": 1}, "mean_difference": -0.0686, "mean_absolute_difference_as_percent_of_the_mean_size": 8.4, "mean_absolute_difference_in_changes_between_members_as_percent_of_their_mean_size": 25.6}}}, {"quantity": "the largest rise on the whole way from the reactants to the products, any desorption included, in eV", "methods_and_checks": ["Plane-wave PAW DFT on slabs in VASP 6.6.1, with no zero-point terms. A learned potential proposed the structures, r²SCAN+rVV10 converged them, and any other method is a single point on those. This sort of step missed our check against measurements. Against 3 measured activation energies of hydrides' and HCl's sticking on Si(001) and Ge(001), with zero-point terms added and the lowest of our mechanisms for each, r²SCAN+rVV10 was off by 0.33 eV on average (98% of their mean size), and too low in each. On the same structures the error was 0.26 eV (77%) in HSE06-D3(BJ), 0.21 eV (62%) in rev-vdW-DF2, 0.19 eV (57%) in RPBE. An apparent activation energy of sticking is only a rough measure of the saddle's energy from the gas. These checks, and any counts of repeated searches, are from calculations in our DFT code, another code. On our DFT code's structures for 81 cases, VASP's barriers and energies differed from that code's by a mean 0.016 eV in r²SCAN+rVV10 (1.4% of their mean size), by 0.009 eV or less in HSE06-D3(BJ) and RPBE (under 1%), and by 0.031 eV in rev-vdW-DF2 (3%). In the 38 quickest of 64 cases that were repeated whole, r²SCAN+rVV10's values differed by a median 0.013 eV (1%). But three of those searches ended with another path or site, and had values up to fourfold, or 1.5 eV, apart. RPBE has no dispersion term, so can put a state that dispersion binds, as it does a large adsorbed molecule, far too high. The methods' agreement is therefore also counted without it."], "members": [{"member": "AlCl₃(g) → AlCl₂* + Cl*", "r²SCAN+rVV10": 1.64, "HSE06-D3(BJ)": 1.62, "rev-vdW-DF2": 1.54, "RPBE": 1.57}, {"member": "AsH₃(g) → AsH₂* + H*", "note": "Its own record lists a doubt.", "r²SCAN+rVV10": 1.11, "HSE06-D3(BJ)": 1.16, "rev-vdW-DF2": 1.07, "RPBE": 1.02}, {"member": "B(C₂H₅)₃(g) → B(C₂H₅)₂* + C₂H₅*", "r²SCAN+rVV10": 0.45, "HSE06-D3(BJ)": 0.44, "rev-vdW-DF2": 0.49, "RPBE": 0.63}, {"member": "CBr₄(g) → CBr₃* + Br*", "note": "Its value was withheld."}, {"member": "C₃H₈(g) → CH(CH₃)₂* + H*", "note": "Its own record lists a doubt.", "r²SCAN+rVV10": 1.63, "HSE06-D3(BJ)": 1.67, "rev-vdW-DF2": 1.62, "RPBE": 1.96}, {"member": "GeH₄(g) → GeH₃* + H*", "r²SCAN+rVV10": 0.7, "HSE06-D3(BJ)": 0.75, "rev-vdW-DF2": 0.69, "RPBE": 0.9}, {"member": "NH₂N(CH₃)₂(g) → NH₂* + N(CH₃)₂*", "note": "No path was found."}, {"member": "N₂H₄(g) → NH₂* + NH₂*", "note": "Its value was withheld."}, {"member": "N₂H₄(g) → N₂H₃* + H*", "r²SCAN+rVV10": 1.68, "HSE06-D3(BJ)": 1.64, "rev-vdW-DF2": 1.62, "RPBE": 1.34}, {"member": "PH₃(g) → PH₂* + H*", "r²SCAN+rVV10": 1.15, "HSE06-D3(BJ)": 1.16, "rev-vdW-DF2": 1.12, "RPBE": 1.07}, {"member": "SiH₂Cl₂(g) → SiH₂Cl* + Cl*", "note": "A path with no barrier was found. The rise from the adsorbed complex is unknown."}, {"member": "Si₂H₆(g) → SiH₃* + SiH₃*", "note": "No path was found."}, {"member": "Zn(C₂H₅)₂(g) → ZnC₂H₅* + C₂H₅*", "note": "A path with no barrier was found. The rise from the adsorbed complex is unknown."}], "agreement": {"margin": 0.03, "all methods but RPBE": {"on_each_member's_sign": {"agree": 7, "disagree": 0}, "on_each_pair's_order": {"agree": 17, "disagree": 0, "too_close_to_tell": 4}}, "all methods": {"on_each_member's_sign": {"agree": 7, "disagree": 0}, "on_each_pair's_order": {"agree": 17, "disagree": 2, "too_close_to_tell": 2}}, "HSE06-D3(BJ) against r²SCAN+rVV10": {"on_each_member's_sign": {"agree": 7, "disagree": 0}, "on_each_pair's_order": {"agree": 17, "disagree": 0, "too_close_to_tell": 4}, "mean_difference": 0.0114, "mean_absolute_difference_as_percent_of_the_mean_size": 2.6, "mean_absolute_difference_in_changes_between_members_as_percent_of_their_mean_size": 7.6}, "rev-vdW-DF2 against r²SCAN+rVV10": {"on_each_member's_sign": {"agree": 7, "disagree": 0}, "on_each_pair's_order": {"agree": 19, "disagree": 0, "too_close_to_tell": 2}, "mean_difference": -0.03, "mean_absolute_difference_as_percent_of_the_mean_size": 3.5, "mean_absolute_difference_in_changes_between_members_as_percent_of_their_mean_size": 9.0}, "RPBE against r²SCAN+rVV10": {"on_each_member's_sign": {"agree": 7, "disagree": 0}, "on_each_pair's_order": {"agree": 18, "disagree": 2, "too_close_to_tell": 1}, "mean_difference": 0.0186, "mean_absolute_difference_as_percent_of_the_mean_size": 15.4, "mean_absolute_difference_in_changes_between_members_as_percent_of_their_mean_size": 46.8}}}, {"quantity": "the saddle's energy from the gas, in eV", "methods_and_checks": ["Plane-wave PAW DFT on slabs in VASP 6.6.1, with no zero-point terms. A learned potential proposed the structures, r²SCAN+rVV10 converged them, and any other method is a single point on those. This sort of step missed our check against measurements. Against 3 measured activation energies of hydrides' and HCl's sticking on Si(001) and Ge(001), with zero-point terms added and the lowest of our mechanisms for each, r²SCAN+rVV10 was off by 0.33 eV on average (98% of their mean size), and too low in each. On the same structures the error was 0.26 eV (77%) in HSE06-D3(BJ), 0.21 eV (62%) in rev-vdW-DF2, 0.19 eV (57%) in RPBE. An apparent activation energy of sticking is only a rough measure of the saddle's energy from the gas. These checks, and any counts of repeated searches, are from calculations in our DFT code, another code. On our DFT code's structures for 81 cases, VASP's barriers and energies differed from that code's by a mean 0.016 eV in r²SCAN+rVV10 (1.4% of their mean size), by 0.009 eV or less in HSE06-D3(BJ) and RPBE (under 1%), and by 0.031 eV in rev-vdW-DF2 (3%). In the 38 quickest of 64 cases that were repeated whole, r²SCAN+rVV10's values differed by a median 0.013 eV (1%). But three of those searches ended with another path or site, and had values up to fourfold, or 1.5 eV, apart. RPBE has no dispersion term, so can put a state that dispersion binds, as it does a large adsorbed molecule, far too high. The methods' agreement is therefore also counted without it."], "members": [{"member": "AlCl₃(g) → AlCl₂* + Cl*", "r²SCAN+rVV10": -1.87, "HSE06-D3(BJ)": -2.07, "rev-vdW-DF2": -1.57, "RPBE": -0.3}, {"member": "AsH₃(g) → AsH₂* + H*", "note": "Its own record lists a doubt.", "r²SCAN+rVV10": 0.24, "HSE06-D3(BJ)": 0.16, "rev-vdW-DF2": 0.35, "RPBE": 0.85}, {"member": "B(C₂H₅)₃(g) → B(C₂H₅)₂* + C₂H₅*", "r²SCAN+rVV10": -1.39, "HSE06-D3(BJ)": -1.54, "rev-vdW-DF2": -1.08, "RPBE": 0.63}, {"member": "CBr₄(g) → CBr₃* + Br*", "note": "Its value was withheld."}, {"member": "C₃H₈(g) → CH(CH₃)₂* + H*", "note": "Its own record lists a doubt.", "r²SCAN+rVV10": 1.12, "HSE06-D3(BJ)": 1.11, "rev-vdW-DF2": 1.21, "RPBE": 1.96}, {"member": "GeH₄(g) → GeH₃* + H*", "r²SCAN+rVV10": 0.14, "HSE06-D3(BJ)": 0.12, "rev-vdW-DF2": 0.21, "RPBE": 0.9}, {"member": "NH₂N(CH₃)₂(g) → NH₂* + N(CH₃)₂*", "note": "No path was found."}, {"member": "N₂H₄(g) → NH₂* + NH₂*", "note": "Its value was withheld."}, {"member": "N₂H₄(g) → N₂H₃* + H*", "r²SCAN+rVV10": -0.47, "HSE06-D3(BJ)": -0.4, "rev-vdW-DF2": -0.36, "RPBE": 0.26}, {"member": "PH₃(g) → PH₂* + H*", "r²SCAN+rVV10": 0.12, "HSE06-D3(BJ)": 0.09, "rev-vdW-DF2": 0.21, "RPBE": 0.72}, {"member": "SiH₂Cl₂(g) → SiH₂Cl* + Cl*", "note": "A path with no barrier was found."}, {"member": "Si₂H₆(g) → SiH₃* + SiH₃*", "note": "No path was found."}, {"member": "Zn(C₂H₅)₂(g) → ZnC₂H₅* + C₂H₅*", "note": "A path with no barrier was found."}], "agreement": {"margin": 0.03, "all methods but RPBE": {"on_each_member's_sign": {"agree": 7, "disagree": 0}, "on_each_pair's_order": {"agree": 20, "disagree": 0, "too_close_to_tell": 1}}, "all methods": {"on_each_member's_sign": {"agree": 5, "disagree": 2}, "on_each_pair's_order": {"agree": 18, "disagree": 2, "too_close_to_tell": 1}}, "HSE06-D3(BJ) against r²SCAN+rVV10": {"on_each_member's_sign": {"agree": 7, "disagree": 0}, "on_each_pair's_order": {"agree": 20, "disagree": 0, "too_close_to_tell": 1}, "mean_difference": -0.06, "mean_absolute_difference_as_percent_of_the_mean_size": 10.5, "mean_absolute_difference_in_changes_between_members_as_percent_of_their_mean_size": 9.0}, "rev-vdW-DF2 against r²SCAN+rVV10": {"on_each_member's_sign": {"agree": 7, "disagree": 0}, "on_each_pair's_order": {"agree": 20, "disagree": 0, "too_close_to_tell": 1}, "mean_difference": 0.154, "mean_absolute_difference_as_percent_of_the_mean_size": 20.2, "mean_absolute_difference_in_changes_between_members_as_percent_of_their_mean_size": 9.0}, "RPBE against r²SCAN+rVV10": {"on_each_member's_sign": {"agree": 5, "disagree": 2}, "on_each_pair's_order": {"agree": 18, "disagree": 2, "too_close_to_tell": 1}, "mean_difference": 1.02, "mean_absolute_difference_as_percent_of_the_mean_size": 133.3, "mean_absolute_difference_in_changes_between_members_as_percent_of_their_mean_size": 49.0}}}, {"quantity": "the adsorption energy, in eV", "methods_and_checks": ["Plane-wave PAW DFT on slabs in VASP 6.6.1, with no zero-point terms. A learned potential proposed the structures, r²SCAN+rVV10 converged them, and any other method is a single point on those. This sort of step missed our check against measurements. Against 3 measured activation energies of hydrides' and HCl's sticking on Si(001) and Ge(001), with zero-point terms added and the lowest of our mechanisms for each, r²SCAN+rVV10 was off by 0.33 eV on average (98% of their mean size), and too low in each. On the same structures the error was 0.26 eV (77%) in HSE06-D3(BJ), 0.21 eV (62%) in rev-vdW-DF2, 0.19 eV (57%) in RPBE. An apparent activation energy of sticking is only a rough measure of the saddle's energy from the gas. These checks, and any counts of repeated searches, are from calculations in our DFT code, another code. On our DFT code's structures for 81 cases, VASP's barriers and energies differed from that code's by a mean 0.016 eV in r²SCAN+rVV10 (1.4% of their mean size), by 0.009 eV or less in HSE06-D3(BJ) and RPBE (under 1%), and by 0.031 eV in rev-vdW-DF2 (3%). In the 38 quickest of 64 cases that were repeated whole, r²SCAN+rVV10's values differed by a median 0.013 eV (1%). But three of those searches ended with another path or site, and had values up to fourfold, or 1.5 eV, apart. RPBE has no dispersion term, so can put a state that dispersion binds, as it does a large adsorbed molecule, far too high. The methods' agreement is therefore also counted without it."], "members": [{"member": "AlCl₃(g) → AlCl₂* + Cl*", "r²SCAN+rVV10": -3.52, "HSE06-D3(BJ)": -3.69, "rev-vdW-DF2": -3.11, "RPBE": -1.88}, {"member": "AsH₃(g) → AsH₂* + H*", "note": "Its own record lists a doubt.", "r²SCAN+rVV10": -0.87, "HSE06-D3(BJ)": -1.0, "rev-vdW-DF2": -0.72, "RPBE": -0.17}, {"member": "B(C₂H₅)₃(g) → B(C₂H₅)₂* + C₂H₅*", "r²SCAN+rVV10": -1.84, "HSE06-D3(BJ)": -1.98, "rev-vdW-DF2": -1.57, "RPBE": 0.19}, {"member": "CBr₄(g) → CBr₃* + Br*", "note": "Its own record lists a doubt. Its reaction energy is for the product in which CBr₃ goes to the Ga atom and Br to the N atom, and its other values are for a path on which CBr₃ goes to the N atom and Br to the Ga atom.", "r²SCAN+rVV10": -0.96, "HSE06-D3(BJ)": -1.06, "rev-vdW-DF2": -0.86, "RPBE": 0.26}, {"member": "C₃H₈(g) → CH(CH₃)₂* + H*", "note": "Its own record lists a doubt.", "r²SCAN+rVV10": -0.52, "HSE06-D3(BJ)": -0.56, "rev-vdW-DF2": -0.41, "RPBE": 0.26}, {"member": "GeH₄(g) → GeH₃* + H*", "r²SCAN+rVV10": -0.56, "HSE06-D3(BJ)": -0.62, "rev-vdW-DF2": -0.44, "RPBE": 0.16}, {"member": "NH₂N(CH₃)₂(g) → NH₂* + N(CH₃)₂*", "r²SCAN+rVV10": -1.94, "HSE06-D3(BJ)": -1.93, "rev-vdW-DF2": -1.73, "RPBE": -0.82}, {"member": "N₂H₄(g) → NH₂* + NH₂*", "note": "Its own record lists a doubt.", "r²SCAN+rVV10": -2.15, "HSE06-D3(BJ)": -2.04, "rev-vdW-DF2": -1.98, "RPBE": -1.08}, {"member": "N₂H₄(g) → N₂H₃* + H*", "r²SCAN+rVV10": -2.15, "HSE06-D3(BJ)": -2.04, "rev-vdW-DF2": -1.98, "RPBE": -1.08}, {"member": "PH₃(g) → PH₂* + H*", "r²SCAN+rVV10": -1.03, "HSE06-D3(BJ)": -1.07, "rev-vdW-DF2": -0.91, "RPBE": -0.36}, {"member": "SiH₂Cl₂(g) → SiH₂Cl* + Cl*", "r²SCAN+rVV10": -1.18, "HSE06-D3(BJ)": -1.33, "rev-vdW-DF2": -0.98, "RPBE": 0.05}, {"member": "Zn(C₂H₅)₂(g) → ZnC₂H₅* + C₂H₅*", "r²SCAN+rVV10": -2.07, "HSE06-D3(BJ)": -2.08, "rev-vdW-DF2": -1.56, "RPBE": -0.11}], "agreement": {"margin": 0.03, "all methods but RPBE": {"on_each_member's_sign": {"agree": 12, "disagree": 0}, "on_each_pair's_order": {"agree": 58, "disagree": 4, "too_close_to_tell": 4}}, "all methods": {"on_each_member's_sign": {"agree": 7, "disagree": 5}, "on_each_pair's_order": {"agree": 47, "disagree": 13, "too_close_to_tell": 6}}, "HSE06-D3(BJ) against r²SCAN+rVV10": {"on_each_member's_sign": {"agree": 12, "disagree": 0}, "on_each_pair's_order": {"agree": 61, "disagree": 3, "too_close_to_tell": 2}, "mean_difference": -0.0508, "mean_absolute_difference_as_percent_of_the_mean_size": 5.7, "mean_absolute_difference_in_changes_between_members_as_percent_of_their_mean_size": 11.1}, "rev-vdW-DF2 against r²SCAN+rVV10": {"on_each_member's_sign": {"agree": 12, "disagree": 0}, "on_each_pair's_order": {"agree": 62, "disagree": 1, "too_close_to_tell": 3}, "mean_difference": 0.212, "mean_absolute_difference_as_percent_of_the_mean_size": 13.5, "mean_absolute_difference_in_changes_between_members_as_percent_of_their_mean_size": 13.6}, "RPBE against r²SCAN+rVV10": {"on_each_member's_sign": {"agree": 7, "disagree": 5}, "on_each_pair's_order": {"agree": 53, "disagree": 10, "too_close_to_tell": 3}, "mean_difference": 1.18, "mean_absolute_difference_as_percent_of_the_mean_size": 75.6, "mean_absolute_difference_in_changes_between_members_as_percent_of_their_mean_size": 54.4}}}, {"quantity": "the reaction energy, in eV", "methods_and_checks": ["Plane-wave PAW DFT on slabs in VASP 6.6.1, with no zero-point terms. A learned potential proposed the structures, r²SCAN+rVV10 converged them, and any other method is a single point on those. This sort of step missed our check against measurements. Against 3 measured activation energies of hydrides' and HCl's sticking on Si(001) and Ge(001), with zero-point terms added and the lowest of our mechanisms for each, r²SCAN+rVV10 was off by 0.33 eV on average (98% of their mean size), and too low in each. On the same structures the error was 0.26 eV (77%) in HSE06-D3(BJ), 0.21 eV (62%) in rev-vdW-DF2, 0.19 eV (57%) in RPBE. An apparent activation energy of sticking is only a rough measure of the saddle's energy from the gas. These checks, and any counts of repeated searches, are from calculations in our DFT code, another code. On our DFT code's structures for 81 cases, VASP's barriers and energies differed from that code's by a mean 0.016 eV in r²SCAN+rVV10 (1.4% of their mean size), by 0.009 eV or less in HSE06-D3(BJ) and RPBE (under 1%), and by 0.031 eV in rev-vdW-DF2 (3%). In the 38 quickest of 64 cases that were repeated whole, r²SCAN+rVV10's values differed by a median 0.013 eV (1%). But three of those searches ended with another path or site, and had values up to fourfold, or 1.5 eV, apart. RPBE has no dispersion term, so can put a state that dispersion binds, as it does a large adsorbed molecule, far too high. The methods' agreement is therefore also counted without it."], "members": [{"member": "AlCl₃(g) → AlCl₂* + Cl*", "r²SCAN+rVV10": -2.05, "HSE06-D3(BJ)": -2.24, "rev-vdW-DF2": -1.75, "RPBE": -0.46}, {"member": "AsH₃(g) → AsH₂* + H*", "note": "Its own record lists a doubt.", "r²SCAN+rVV10": -1.9, "HSE06-D3(BJ)": -2.06, "rev-vdW-DF2": -1.69, "RPBE": -1.12}, {"member": "B(C₂H₅)₃(g) → B(C₂H₅)₂* + C₂H₅*", "r²SCAN+rVV10": -2.48, "HSE06-D3(BJ)": -2.62, "rev-vdW-DF2": -2.16, "RPBE": -0.54}, {"member": "CBr₄(g) → CBr₃* + Br*", "note": "Its own record says why its value may be off, so it's left out here."}, {"member": "C₃H₈(g) → CH(CH₃)₂* + H*", "note": "Its own record lists a doubt.", "r²SCAN+rVV10": -1.0, "HSE06-D3(BJ)": -1.06, "rev-vdW-DF2": -0.85, "RPBE": -0.05}, {"member": "GeH₄(g) → GeH₃* + H*", "r²SCAN+rVV10": -1.75, "HSE06-D3(BJ)": -1.88, "rev-vdW-DF2": -1.56, "RPBE": -0.98}, {"member": "NH₂N(CH₃)₂(g) → NH₂* + N(CH₃)₂*", "r²SCAN+rVV10": -1.74, "HSE06-D3(BJ)": -1.67, "rev-vdW-DF2": -1.49, "RPBE": -0.31}, {"member": "N₂H₄(g) → NH₂* + NH₂*", "note": "Its own record lists a doubt.", "r²SCAN+rVV10": -1.71, "HSE06-D3(BJ)": -1.57, "rev-vdW-DF2": -1.56, "RPBE": -0.78}, {"member": "N₂H₄(g) → N₂H₃* + H*", "r²SCAN+rVV10": -2.13, "HSE06-D3(BJ)": -2.01, "rev-vdW-DF2": -1.94, "RPBE": -1.07}, {"member": "PH₃(g) → PH₂* + H*", "r²SCAN+rVV10": -1.65, "HSE06-D3(BJ)": -1.77, "rev-vdW-DF2": -1.49, "RPBE": -0.98}, {"member": "SiH₂Cl₂(g) → SiH₂Cl* + Cl*", "r²SCAN+rVV10": -2.57, "HSE06-D3(BJ)": -2.73, "rev-vdW-DF2": -2.23, "RPBE": -1.06}, {"member": "Si₂H₆(g) → SiH₃* + SiH₃*", "r²SCAN+rVV10": -2.35, "HSE06-D3(BJ)": -2.5, "rev-vdW-DF2": -2.12, "RPBE": -0.97}, {"member": "Zn(C₂H₅)₂(g) → ZnC₂H₅* + C₂H₅*", "r²SCAN+rVV10": -2.2, "HSE06-D3(BJ)": -2.22, "rev-vdW-DF2": -1.89, "RPBE": -0.72}], "agreement": {"margin": 0.03, "all methods but RPBE": {"on_each_member's_sign": {"agree": 12, "disagree": 0}, "on_each_pair's_order": {"agree": 57, "disagree": 6, "too_close_to_tell": 3}}, "all methods": {"on_each_member's_sign": {"agree": 12, "disagree": 0}, "on_each_pair's_order": {"agree": 35, "disagree": 24, "too_close_to_tell": 7}}, "HSE06-D3(BJ) against r²SCAN+rVV10": {"on_each_member's_sign": {"agree": 12, "disagree": 0}, "on_each_pair's_order": {"agree": 59, "disagree": 4, "too_close_to_tell": 3}, "mean_difference": -0.0667, "mean_absolute_difference_as_percent_of_the_mean_size": 6.2, "mean_absolute_difference_in_changes_between_members_as_percent_of_their_mean_size": 26.4}, "rev-vdW-DF2 against r²SCAN+rVV10": {"on_each_member's_sign": {"agree": 12, "disagree": 0}, "on_each_pair's_order": {"agree": 61, "disagree": 1, "too_close_to_tell": 4}, "mean_difference": 0.233, "mean_absolute_difference_as_percent_of_the_mean_size": 11.9, "mean_absolute_difference_in_changes_between_members_as_percent_of_their_mean_size": 16.5}, "RPBE against r²SCAN+rVV10": {"on_each_member's_sign": {"agree": 12, "disagree": 0}, "on_each_pair's_order": {"agree": 38, "disagree": 22, "too_close_to_tell": 6}, "mean_difference": 1.21, "mean_absolute_difference_as_percent_of_the_mean_size": 61.6, "mean_absolute_difference_in_changes_between_members_as_percent_of_their_mean_size": 94.4}}}]}